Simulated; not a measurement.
{"formula": "GaSe", "space_group": "P6_3/mmc", "property": "point defect", "of": {"defect": "I on Se's site"}, "method": {"name": "HSE06 supercell at one k-point, with the atoms held where r²SCAN+rVV10 left them after a search in PBEsol, and corrected for its size", "program": "VASP 6.6.1, with our DFT code for the band gap and the permittivities, and pydefect 0.10.1 for the correction", "known_error": "Twenty donors' levels were 0.13 eV from measured ones on average, but the eight deeper than 0.1 eV were 0.3 off and the worst 1.2."}, "notes": ["Charges from +1 to −1 were calculated, in a supercell of 56 atoms whose images lie 9.9 Å apart. There, at one mean-value k-point, away from Γ, VASP relaxed nine defect structures with PBEsol, and then, with r²SCAN+rVV10, the best at each charge that the defect held. A relaxation stops, often at its first step in the second functional, once it is predicted to gain under 4 meV more in the first or 8 meV in the second, and that gain is counted. One that runs out of steps may have up to 50 meV left. The size correction (after Kumagai and Oba) uses a static permittivity of 6.0 to 10.3 by axis.", "Only the nearest neighbours are listed, so longer bonds may be left out.", "The remaining notes are on the crystal's structure and ground state.", "The gap in r²SCAN+rVV10 is typically 20 to 30% too narrow, by our tests."], "caution": "Some of these results are doubtful; see the notes after them.", "values": {"host_band_gap_eV": 1.88, "stable_charges": [1, 0, -1], "transition_levels": [{"charges": "+1/0", "above_valence_band_eV": 1.45, "below_conduction_band_eV": 0.43}, {"charges": "0/-1", "above_valence_band_eV": 1.48, "below_conduction_band_eV": 0.41}]}, "structure": {"cell": {"a": 3.754, "c": 16.115}, "sites": [["Ga", "4f", "1/3", "2/3", 0.1745], ["Se", "4f", "1/3", "2/3", 0.6027]], "relaxed_in": "r²SCAN+rVV10", "starting_structure": "a measured one from the Crystallography Open Database"}, "ground_state": {"method": "r²SCAN+rVV10", "program": "our DFT code", "energy_above_hull_meV_per_atom": 0, "magnetic_order": "none"}, "notes_on_the_results": {"notes": ["VASP then ran HSE06 on three of the defect's structures and on the perfect cell, with the atoms held. Those are the states that were stable in r²SCAN or might become so, and the hybrid hasn't tested any other charge. The valence-band top is the perfect cell's highest level, moved by r²SCAN's step from its k-point to the true top, and the gap of 1.9 eV is HSE06's by our DFT code.", "As the Fermi level rises through the gap, the defect's charge goes from +1 to 0, then −1. (+1/0) lies 1.45 eV above the valence-band top and 0.43 eV below the conduction-band bottom. (0/−1) lies 1.48 eV above the valence-band top and 0.41 eV below the conduction-band bottom.", "Counting from the valence-band top, the study from r²SCAN+rVV10's energies, in the same gap, has (+1/0) at 1.32 eV; (0/−1) at 1.34 eV.", "At a charge of +1, it has 3 Ga at 2.76 Å, where Se had 3 Ga at 2.46 Å. At a charge of 0, with one unpaired electron and 32% of the atoms' spin on one Ga, it has 2 Ga at 2.67 to 2.70 Å, where Se had 3 Ga at 2.46 Å (of which 1 Ga is now 3.40 Å away), and one Ga atom has moved 0.9 Å away from the defect's site. At a charge of −1, it has 2 Ga at 2.68 Å, where Se had 3 Ga at 2.46 Å (of which 1 Ga is now 3.86 Å away), and one Ga atom has moved 1.4 Å away from the defect's site.", "The charge 0 is stable by only 0.02 eV, which is within this method's error, so it may not be stable at all."]}, "run_times": {"this_property": ["Our DFT code, r²SCAN single point, 2 runs (8 atoms): 7 s (72 k-points) and 7 s (300 k-points) on 4 vCPUs (AMD EPYC).", "Our DFT code, r²SCAN single point with band energies, 3 runs (8 atoms): from 6 s (72 k-points, bands at 8 k-points) to 11 s (72 k-points, bands at 56 k-points) on 4 vCPUs (AMD EPYC), summing to 23 s.", "Our DFT code, HSE06 single point with band energies (8 atoms, 98 k-points, bands at 3 k-points): 51 s on 16 vCPUs (AMD EPYC).", "Our DFT code, r²SCAN DFPT Γ-point phonons, permittivity and Born charges with their ground state (8 atoms, 128 k-points, 432-point k-mesh for the density and further k-points of its own for the field's response): 32 s on 16 vCPUs (AMD EPYC).", "pydefect, finite-size charge corrections, 10 runs: 2 to 4 s each on 4 vCPUs (AMD EPYC), summing to 26 s.", "Its runs, timed or not, include those on the perfect crystal, and the semilocal search for the defect's structures."]}}